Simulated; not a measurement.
{"formula": "Y3Co2Sn4", "space_group": "C2/m", "property": "plasma frequency and Fermi velocity", "method": {"name": "r²SCAN", "program": "The DFT code and BoltzTraP2 26.3.1", "known_error": "In our tests on 28 metals, its plasma frequencies missed the measured ones by 13% in the median and were mostly too high, most of all in the magnets Fe and FeSn, at 1.7 and 2.6 times the measured."}, "notes": ["BoltzTraP2 interpolated the bands from 6338 irreducible k-points. The sums over the Fermi surface are at 300 K, without spin–orbit coupling, averaged over magnetic domains. The plasma frequency is Drude's, unscreened. All electrons are taken to have one mean free path λ, which isn't calculated. Correlations that make electrons heavier are left out.", "These are the figures of the magnetic order that is given, and can change much with that order.", "The remaining notes are on the crystal's structure and ground state.", "r²SCAN puts the magnetic metals Cr, Fe and Co too low in energy beside many of their compounds, so one that has been made can seem unstable, most of all where that element is among its competing phases.", "r²SCAN can give a metal moments that are too large, or that the real one lacks, and can choose the wrong order."], "caution": "The crystal's structure or ground state is in some doubt; see the notes after the results.", "structure": {"cell": {"a": 11.203, "b": 4.472, "c": 8.591, "beta": 107.37}, "sites": [["Y", "2a", 0, 0, 0], ["Y", "4i", 0.3662, 0, 0.3157], ["Co", "4i", 0.3048, 0, 0.6234], ["Sn", "4i", 0.088, 0, 0.3917], ["Sn", "4i", 0.297, 0, 0.9197]], "relaxed_in": "r²SCAN", "starting_structure": "a calculated one from the Alexandria database"}, "values": {"plasma_frequency_eV": 2.04, "rms_fermi_velocity_1e5_m_per_s": 2.78, "resistivity_times_mean_free_path_1e-16_ohm_m2": 35.9, "lowest_plasma_frequency_eV": 1.89, "highest_plasma_frequency_eV": 2.25, "resistivity_times_mean_free_path_along_best_axis_1e-16_ohm_m2": 30.9, "resistivity_times_mean_free_path_along_worst_axis_1e-16_ohm_m2": 41.1}, "ground_state": {"method": "r²SCAN", "program": "dft", "energy_above_hull_meV_per_atom": 37, "magnetic_order": "antiferromagnetic"}, "notes_on_the_results": {"notes": ["The plasma frequency is 2.25 eV at 12° from [10−1], 1.97 at 4° from [101] and 1.89 along b, with a root mean square of 2.04. On their own k-mesh, these sums have 0.47 states per eV and atom at the Fermi level.", "The resistivity times λ is 30.9 × 10⁻¹⁶ Ω m² at 12° from [10−1], 37.2 at 4° from [101] and 41.1 along b, with a harmonic mean of 35.9.", "The remaining notes are on the crystal's structure and ground state.", "In its magnetic order, a distortion shifts atoms by up to 0.02 Å, which is averaged out in the structure that is given."]}, "run_times": {"this_property": ["r²SCAN single point with band energies, 26 runs (18 atoms, 240 k-points, spin-polarised): from 78 s (bands at 488 k-points) to 3.1 min (bands at 320 k-points) on 16 vCPUs, summing to 59 min.", "BoltzTraP2, band interpolation and Boltzmann transport, 4 runs (18 atoms): from 4 s (12 bands, 122 irreducible k-points) to 32 s (16 bands, 2,290 irreducible k-points) on 4 vCPUs (AMD EPYC), summing to 49 s.", "BoltzTraP2, band interpolation and Boltzmann transport (18 atoms, 16 bands, 6,338 irreducible k-points): 77 s on 32 vCPUs (AMD EPYC).", "Together these used 16 vCPU-hours."]}}